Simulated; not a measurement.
{"formula": "RbAgZrBr6", "space_group": "P-31c", "property": "Bader charges", "method": {"name": "r²SCAN+rVV10, with Bader's analysis of the density", "program": "our DFT code", "known_error": "In our tests on over 100 crystals, our DFT code's and VASP's mean charges of an element differed by 0.01 e in the median, and by about 0.3 e at most, in perchlorates, where our DFT code's match a calculation with all the electrons."}, "notes": ["A Bader charge is not an oxidation state: in a salt it's usually smaller, and in an alloy it also counts how the atoms share the space.", "Our own script averages the atoms' charges, and gives any maximum of the density on a bond between two like atoms of a non-metal or metalloid to those atoms.", "The remaining notes are on the crystal's structure and ground state.", "r²SCAN+rVV10 puts Cu's and Ag's filled d levels too high, so such a compound's gap is typically 1 to 2 eV too narrow, and can close."], "structure": {"cell": {"a": 7.224, "c": 13.992}, "sites": [["Rb", "2b", 0, 0, 0], ["Ag", "2c", "1/3", "2/3", 0.25], ["Zr", "2d", "2/3", "1/3", 0.25], ["Br", "12i", 0.0229, 0.3888, 0.6391]], "relaxed_in": "r²SCAN+rVV10", "starting_structure": "a calculated one from the Alexandria database"}, "values": {"mean_charges_e": {"Rb": 0.86, "Ag": 0.55, "Zr": 2.29, "Br": -0.62}, "mean_basin_volumes_Å3": {"Rb": 29.5, "Ag": 20.4, "Zr": 12.8, "Br": 40.5}}, "ground_state": {"method": "r²SCAN+rVV10", "program": "our DFT code", "energy_above_hull_meV_per_atom": 54, "magnetic_order": "none"}, "notes_on_the_results": {"notes": ["The basins leave out 3% of the cell, where the density is under 0.001 electrons per bohr³."]}, "run_times": {"this_property": ["Our DFT code, r²SCAN+rVV10 single point with Bader charges (18 atoms, 75 k-points): 19 s on 16 vCPUs (Intel Xeon)."]}}